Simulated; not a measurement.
{"material": "amorphous Zn₃₆Mg₂₇Sn₂₂In₁₅ oxide", "nominal_atomic_percent": {"In": 6.54, "Mg": 11.76, "O": 56.43, "Sn": 9.59, "Zn": 15.69}, "how_its_cells_were_made": "The learned potential PET-MAD-S 1.6 cooled 6 melts of about 101 atoms (starting temperature 3100 to 3700 K) at 68 to 220 K/ps, with its pressure corrected to DFT's, to 45% of their starting temperature, and then to 300 K in a few ps. VASP, in r²SCAN+rVV10 without spin, then relaxed each glass's atoms and volume at 0 K. Springs kept the hot anions from pairing. So fast a quench leaves more disorder than a real glass has, and the composition may really crystallise or unmix.", "cell": "Number 1 of 6. One cell's values scatter about the glass's.", "atoms_in_the_cell": {"In": 6, "Mg": 12, "O": 57, "Sn": 10, "Zn": 16}, "structure": {"method": "A learned potential's quench, last relaxed in r²SCAN+rVV10 by our DFT code.", "cubic_cell_side_angstrom": 10.777, "positions_angstrom": {"In": [[8.08, 6.0, 4.83], [5.93, 4.45, 1.95], [5.8, 7.83, 1.89], [3.6, 1.85, 2.04], [3.85, 0.71, 5.04], [10.16, 4.22, 7.5]], "Mg": [[8.19, 9.81, 1.52], [0.29, 6.29, 4.84], [6.15, 9.12, 4.87], [5.86, 6.36, 9.94], [6.84, 4.39, 7.88], [10.21, 0.66, 7.85], [3.3, 5.36, 0.56], [3.05, 8.07, 9.85], [5.73, 7.34, 7.3], [10.06, 8.51, 3.51], [0.79, 5.5, 9.82], [0.64, 2.35, 10.68]], "O": [[9.51, 8.48, 1.64], [9.37, 7.65, 5.16], [6.51, 9.4, 0.6], [5.03, 8.03, 9.06], [10.29, 10.43, 3.96], [2.8, 2.2, 3.97], [7.04, 6.5, 2.94], [9.87, 4.84, 5.56], [3.8, 8.6, 1.12], [10.2, 6.25, 2.87], [3.29, 10.23, 9.77], [1.3, 7.76, 5.61], [4.01, 3.63, 0.99], [1.2, 8.51, 10.52], [7.08, 4.38, 5.91], [0.01, 2.74, 3.11], [5.82, 10.52, 8.5], [7.78, 4.09, 3.01], [4.18, 6.24, 6.63], [3.01, 0.78, 7.03], [3.3, 2.97, 9.17], [2.57, 8.49, 7.9], [4.36, 10.72, 2.97], [5.73, 1.56, 5.72], [8.62, 4.41, 8.82], [0.84, 1.01, 9.21], [8.29, 1.94, 4.33], [5.16, 4.76, 9.08], [4.96, 4.54, 4.05], [1.48, 5.58, 1.07], [2.69, 6.03, 9.51], [1.28, 8.26, 2.79], [10.01, 6.22, 0.0], [8.5, 8.55, 8.65], [5.0, 1.21, 0.51], [1.65, 1.07, 1.27], [0.79, 3.7, 9.03], [5.67, 2.34, 2.91], [0.23, 2.28, 6.69], [8.11, 0.94, 1.55], [10.58, 9.72, 7.06], [2.18, 10.34, 4.3], [10.57, 6.36, 8.17], [8.55, 1.41, 8.42], [4.53, 7.94, 3.75], [6.12, 2.56, 8.32], [7.48, 6.84, 0.07], [6.56, 7.34, 5.57], [9.74, 2.99, 0.6], [7.58, 10.23, 6.14], [5.01, 6.11, 0.97], [4.51, 9.42, 6.06], [7.14, 9.76, 3.28], [2.67, 3.78, 6.68], [6.78, 3.52, 0.2], [1.5, 4.81, 4.28], [7.05, 6.31, 8.2]], "Sn": [[8.74, 6.6, 9.24], [1.92, 2.24, 7.91], [3.94, 9.97, 7.94], [6.57, 3.04, 4.56], [0.4, 7.4, 1.2], [3.5, 4.93, 8.05], [5.12, 2.83, 10.08], [3.08, 9.09, 2.94], [6.89, 0.97, 7.37], [8.9, 2.54, 2.38]], "Zn": [[6.27, 0.6, 2.29], [5.15, 6.3, 4.71], [8.83, 8.75, 6.71], [1.52, 10.43, 10.54], [3.11, 7.81, 6.08], [8.36, 2.82, 9.99], [4.75, 10.14, 0.21], [0.76, 9.72, 5.42], [8.44, 0.04, 4.44], [0.3, 3.3, 4.96], [3.17, 4.01, 4.66], [0.68, 8.02, 7.61], [6.81, 9.01, 9.46], [0.89, 0.86, 3.15], [8.56, 6.47, 1.65], [0.63, 4.65, 2.54]]}}, "density": {"method": "The volume that VASP's r²SCAN+rVV10 gave after the learned potential's quench.", "known_error": "It was 4% from the measured density (root mean square) in 45 oxide glasses and dense films.", "g_per_cm3": 5.47}, "thermal_conductivity": {"method": "Calculated by the harmonic theory of Allen and Feldman, in r²SCAN+rVV10 without spin, by our plane-wave PAW DFT code. That relaxed the cell's atoms again at its volume, to 0.003 eV/Å, and found its force constants by perturbation theory, at 500 eV and Γ. They were interpolated to 4×4×4 wavevectors, with the long-ranged forces of the Born charges. A mode's diffusivity sums its couplings to the others by the heat flux, and we gave that sum's delta function a Gaussian's standard deviation of 1.1 meV, which is four spacings of the lower half of the modes. The modes have Bose–Einstein statistics, and the structure is frozen at every temperature. Anharmonicity, the long free paths of sound waves, any electrons' heat and a film's interfaces are left out.", "known_error": "It usually reads low, and it failed its check on films. For about 55 bulk oxide glasses at room temperature, it gave a median 0.8 of the measured value, and 0.65 to 1.1 for eight in ten. About a quarter of those were measured as diffusivities, which we multiplied by our own heat capacities. For 19 oxide and nitride films the median was 0.8 too, but that range was 0.5 to 1.6, and it predicted the changes between one laboratory's films no better than assuming none. In–Zn and In–Ga–Zn oxides read 0.45 to 0.75, and no oxide of Hf or Zr could be checked. Other temperatures are nearly unchecked, and the cold values can be much lower still, as Si₃N₄'s was at 100 K.", "at_300_k_w_per_m_k": 0.824, "along_x_y_and_z_at_300_k_w_per_m_k": [0.86, 0.797, 0.814], "by_temperature_w_per_m_k": {"100 K": 0.441, "150 K": 0.595, "200 K": 0.701, "250 K": 0.774, "300 K": 0.824, "400 K": 0.884, "500 K": 0.917, "600 K": 0.936}}, "dielectric_response": {"method": "Perturbation theory in r²SCAN+rVV10 by our DFT code, on a shifted 2×2×2 mesh, with the ions' part from the harmonic modes at Γ. One soft mode can dominate that part in a cell.", "known_error": "These weren't themselves checked against measurements. In 356 oxide cells both constants were a median 2% above those of a method in VASP, whose static constant erred by about 25% against measured oxides. That one was 1.6 to 1.8 times too high for five of nine films with much La or Zr, and only 0.4 to 0.6 of the four highest measured constants, those of Nb₂O₅, SrTa₂O₆, LaLuO₃ and a bismuth borate.", "electronic_dielectric_constant": 3.94, "static_dielectric_constant": 12.3, "mean_born_charges_e": {"In": 3.23, "Mg": 2.02, "O": -2.03, "Sn": 3.81, "Zn": 2.13}}, "notes_on_the_results": {"remarks": ["1 of the 6 melts showed Bragg peaks at first, and ended amorphous only when cooled again, faster."]}, "run_times": ["r²SCAN+rVV10 relaxation, perturbation theory with a field and Allen–Feldman sums in our DFT code (101 atoms): 588 s on 16 vCPUs (AMD EPYC)."]}